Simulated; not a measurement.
{"formula": "RbIn2TaCl8", "space_group": "P2/m", "property": "orbital make-up of the electronic states", "method": {"name": "r²SCAN+rVV10, with Löwdin's projections of the states", "program": "our DFT code", "known_error": "In our tests on 61 crystals, our DFT code and VASP agreed within 0.05 eV on a centre and 1 point on a share nine times in ten, but another choice of orbitals often changes a share by 10 to 60% of itself, and typically moves a centre by 0.1 eV, or by 0.3 for an early metal's d and 0.7 for a metal's p."}, "notes": ["Our DFT code projects the states on free atoms' orbitals, made orthogonal by Löwdin's method, and our own script averages over energy, so counts and shares are approximate.", "A shell's centre is the mean energy of the middle 80% of its filled states, over all its element's atoms, and its marks are the means around their 10% and 90% points. Its count includes its share of the bonds, so a formally empty shell has one too.", "Energies are from the valence-band top, and states are counted down to −17 eV. A shell may have gaps between its marks, so its centre is a mean and needn't be a level. Weight in a distant band can pull a mark far out, and the centre too.", "The shares of the highest filled and the lowest empty state are means over any states that are degenerate with them. Those within 0.3 eV can differ, since a flatter band nearby can outweigh that state.", "The rest of the states lies in shells that aren't named, such as most elements' outer s, or in no orbital, as between the atoms. Most metals' empty p shells aren't projected on, so their neighbours' counts and shares take in part of that weight.", "These states are calculated without spin–orbit coupling, which would split In 5p, Rb 4p and Ta 5d."], "caution": "The crystal's structure or ground state is in some doubt; see the notes after the results.", "values": {"filled_shells": {"Rb 4p": {"electrons_per_atom": 6.0, "centre_eV": -10.48, "lower_mark_eV": -10.5, "upper_mark_eV": -10.4}, "In 5s": {"electrons_per_atom": 1.9, "centre_eV": -2.36, "lower_mark_eV": -5.2, "upper_mark_eV": -0.2}, "In 5p": {"electrons_per_atom": 0.8, "centre_eV": null, "lower_mark_eV": null, "upper_mark_eV": -1.3}, "Ta 5d": {"electrons_per_atom": 3.3, "centre_eV": null, "lower_mark_eV": null, "upper_mark_eV": -2.5}, "Cl 3p": {"electrons_per_atom": 5.4, "centre_eV": -3.46, "lower_mark_eV": -5.3, "upper_mark_eV": -2.2}}, "shares_within_0.3_eV_of_the_valence_band_top_percent": {"In 5s": 48, "Cl 3p": 41, "In 5p": 5, "Ta 5d": 4, "the rest": 2}, "shares_within_0.3_eV_of_the_conduction_band_bottom_percent": {"Ta 5d": 69, "Cl 3p": 22, "In 5p": 4, "In 5s": 1, "the rest": 4}, "shares_of_the_highest_filled_state_percent": {"In 5s": 48, "Cl 3p": 47, "In 5p": 4, "the rest": 1}, "shares_of_the_lowest_empty_state_percent": {"Ta 5d": 71, "Cl 3p": 17, "In 5p": 9, "the rest": 3}}, "structure": {"cell": {"a": 5.849, "b": 9.192, "c": 7.212, "beta": 109.49}, "sites": [["Rb", "1a", 0, 0, 0], ["In", "2l", 0.5, 0.2321, 0.5], ["Ta", "1b", 0, 0.5, 0], ["Cl", "2m", 0.418, 0, 0.7225], ["Cl", "2n", 0.4106, 0.5, 0.1887], ["Cl", "4o", 0.0602, 0.3164, 0.788]], "relaxed_in": "r²SCAN+rVV10", "starting_structure": "a calculated one from the Alexandria database"}, "ground_state": {"method": "r²SCAN+rVV10", "program": "our DFT code", "energy_above_hull_meV_per_atom": 88, "magnetic_order": "none"}, "notes_on_the_results": {"notes": ["Part of In 5p lies far down, among the s bands, which pull its lower mark down to −15.6 eV, and can pull its centre too, which comes out at −5.74 eV, so neither is given as a value.", "Part of Ta 5d lies far down, among the s bands, which pull its lower mark down to −13.6 eV, and can pull its centre too, which comes out at −5.59 eV, so neither is given as a value.", "The highest energy at which Rb 4p holds most of the states is −10.34 eV, and the next band begins 4.20 eV above that.", "The remaining notes are on the crystal's structure and ground state.", "The crystal's strongest bonds, judged by their lengths, formed layers before its relaxation, and now form a three-dimensional network.", "At its size, the gap in r²SCAN+rVV10 is typically 20 to 40% too narrow, by our tests, and can be under half the real one."]}, "run_times": {"this_property": ["Our DFT code, r²SCAN+rVV10 single point with density of states (12 atoms, 60 k-points, 480-point k-mesh for the density of states): 29 s on 16 vCPUs (Intel Xeon)."]}}